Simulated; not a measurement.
{"formula": "BeS", "space_group": "F-43m", "property": "relaxed structure and formation energy", "method": {"name": "r²SCAN", "program": "dft", "known_error": "On compounds other than oxides and halides in our tests, it missed measured formation enthalpies by 0.06 eV per atom and volumes by 1.6% on average. Its competing phases and elements may have used one too. Put on one zero, their energies agreed within 0.13 meV per atom in nine of ten, but about one magnetic run in fifty ended in another state."}, "notes": ["A learned potential took the relaxation's first steps, and DFT finished it. No distortion of lower symmetry was looked for, except any that an order of spins or orbitals brings, so the crystal may be unstable against one.", "The hull is built from a list of measured and predicted phases of these elements, in the same method. Most of those were relaxed by a learned potential and then loosely by DFT, which in a few left the potential's cell as it was.", "The formation energy is relative to hcp Be and orthorhombic S₈.", "The list of phases keeps few compounds that are far from stable, so others may well be bound, and the lowest mixture would then be lower.", "The gap in r²SCAN is typically 20 to 30% too narrow, by our tests."], "values": {"formation_energy_eV_per_atom": -1.222, "energy_above_hull_meV_per_atom": 0, "cohesive_energy_eV_per_atom": 4.6, "band_gap_eV": 3.59, "gap_is_direct": false, "least_direct_gap_eV": 6.21, "density_g_per_cm3": 2.36, "volume_Å3_per_atom": 14.43, "magnetic_order": "none", "dimensions_of_bonding": 3, "is_polar": false, "nearest_neighbours_Å": {"Be–S": 2.11}, "neighbours": {"Be": "4 S at 2.11 Å [BeS₄ tetrahedron]", "S": "4 Be at 2.11 Å"}, "shortest_distances_of_other_pairs_Å": {"Be–Be": 3.44}, "lowest_mixture_of_other_formulas": [{"formula": "Be", "share_of_atoms": 0.5}, {"formula": "S", "share_of_atoms": 0.5}], "energy_above_that_mixture_meV_per_atom": -1222}, "measured": ["Measured at an unlisted temperature: a = 4.850 Å (Wyckoff, Crystal Structures, volume 1, 1963; COD 9008836). That cell is probably in the old kX units, and so may be 0.2% too short. The relaxed volume is 1.2% larger.", "The measured enthalpy of formation is −1.21 eV per atom, at 298 K, taken here to be of the form with space group F-43m (quoted by Stevanović et al., Physical Review B, 2012).", "The measured bulk modulus is 105 GPa, by compression (quoted by Ayirizia et al., Materials, 2021).", "A measured enthalpy of formation is usually for about 298 K, and from the elements in their standard states. It includes zero-point motion and the heat that the compound and its elements take up from 0 K, which a calculated formation energy leaves out.", "Measured: band gap 5.5 eV.", "Measured: cohesive energy 824 kJ/mol, or 4.27 eV per atom (heats of formation).", "Measured: cohesive energy 824 kJ/mol (heats of formation).", "Measured: cohesive energy 200.8 kcal/mol (zincblende).", "Measured: density 2.36 g/cm³ (cubic, 298 K).", "Measured: density 2.37 g/cm³ (cubic, theoretical density).", "Measured: density 2.36 g/cm³ (ZnS type).", "Measured: formation enthalpy -56 kcal/mol (zincblende, 298.15 K, solution calorimetry).", "Measured: formation enthalpy -233 kJ/mol (298 K, thermochemical tables).", "Measured: formation enthalpy -56 kcal/mol, or -1.21 eV/atom (zincblende, 298.15 K, solution calorimetry)."], "structure": {"cell": {"a": 4.869}, "sites": [["Be", "4a", 0, 0, 0], ["S", "4c", 0.25, 0.25, 0.25]], "relaxed_in": "r²SCAN", "before_relaxation": {"source": "a measured one from the Crystallography Open Database", "space_group": "F-43m", "cell": {"a": 4.85}, "sites": [["Be", "4a", 0, 0, 0], ["S", "4c", 0.25, 0.25, 0.25]]}}, "notes_on_the_results": {"notes": ["Through its 4 S, Be shares corners with 12 Be (Be–S–Be 109°).", "Another structure of this formula, one built by analogy with a form of ZnS, in space group R3m, lies 1 meV per atom above the crystal, which counts as a tie, and has nearly the same volume.", "The relaxed crystal is itself among the listed phases, one from the Materials Project, and the Materials Project or the COD lists a sample in its space group.", "No moments survive from a start with parallel spins.", "The band gap is indirect, from Γ to X. The least direct gap lies at a point near k = (0.09, 0.03, 0). Here k is in the reciprocal axes of the conventional cell."]}, "run_times": {"relaxation_and_ground_state": ["r²SCAN single point, 2 runs (2 atoms): 4 s (7×7×7 k-mesh, spin-polarised) and 5 s (11×11×11 k-mesh) on 4 vCPUs (Intel Xeon).", "r²SCAN relaxation (2 atoms, 7×7×7 k-mesh, 2 steps): 3 s on 4 vCPUs (Intel Xeon).", "r²SCAN single point with band energies, 5 runs (2 atoms, 7×7×7 k-mesh): from 3 s (bands at 13 k-points) to 6 s (bands at 11 k-points) on 4 vCPUs (Intel Xeon), summing to 20 s.", "Together these used 2.1 vCPU-minutes."]}}